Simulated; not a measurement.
{"formula": "GaAlO3", "space_group": "Pna2_1", "property": "surface energy and band edges", "of": {"face": "(0 1 1)", "terminations": ["O, with Al at 0.38 Å beneath it as cut", "O, with Al at 0.30 Å, O at 0.62 Å and GaO at 0.89 Å beneath it as cut"]}, "method": {"name": "r²SCAN on a slab", "program": "dft"}, "notes": ["The cut breaks 13.0 Al–O (1.89 to 1.97 Å) and 9.7 Ga–O (2.04 to 2.21 Å) bonds per nm², for the two new faces together.", "The slab's two sides differ, so its energy and stress are their means, and any pair of numbers is in the order of the terminations.", "The slab is bare and stoichiometric. A learned potential (PET-OMat) chose its cut.", "The remaining notes are on the crystal's structure and ground state.", "The gap in r²SCAN is typically 20 to 30% too narrow, by our tests."], "caution": "Some of these results are doubtful; see the notes after them.", "structure": {"cell": {"a": 4.931, "b": 8.504, "c": 9.164}, "sites": [["Ga", "4a", 0.1726, 0.032, 0], ["Ga", "4a", 0.19, 0.3516, 0.2147], ["Al", "4a", 0.171, 0.3457, 0.7979], ["Al", "4a", 0.1863, 0.6634, 0.9933], ["O", "4a", 0.0064, 0.173, 0.8577], ["O", "4a", 0.009, 0.4894, 0.3686], ["O", "4a", 0.0236, 0.824, 0.8801], ["O", "4a", 0.1439, 0.3354, 0.604], ["O", "4a", 0.1572, 0.6706, 0.629], ["O", "4a", 0.1568, 0.0072, 0.5977]], "relaxed_in": "r²SCAN", "starting_structure": "a calculated one from the Materials Project", "slab": {"atoms": 120, "thickness_A": 18.7, "surface_cell": {"a": 4.93, "b": 12.5, "gamma": 90.0}}}, "values": {"mean_surface_energy_J_per_m2": null, "ionisation_energy_eV": null, "electron_affinity_eV": null}, "ground_state": {"method": "r²SCAN", "program": "dft", "energy_above_hull_meV_per_atom": 27, "magnetic_order": "none"}, "notes_on_the_results": {"notes": ["As cut, the slab has an electric field inside, from a polar cut or from charge that passes between its sides, and it wasn't relaxed. Another termination of this face needn't have one. Such a field tilts a slab's levels, and makes its energy depend on its thickness. So its figures are unreliable, and none is given as a value."], "on_the_method": {"known_error": "None applies, since it gives no value."}}, "run_times": {"this_property": ["The learned potential PET-OMat, first guess at the structure, which DFT may not use (40 atoms): 15 s on 4 vCPUs (AMD EPYC).", "The learned potential PET-OMat, screening and relaxations of candidate slabs, 5 runs: from 78 s (at most 128 atoms, 1 face) to 10 min (at most 128 atoms, 9 faces) on 16 vCPUs, summing to 25 min.", "r²SCAN single point, 15 runs: from 18 s (80 atoms, 6 k-points, cell with vacuum) to 3.4 min (120 atoms, 77 k-points, cell with vacuum) on 16 vCPUs (AMD EPYC), summing to 21 min.", "r²SCAN single point, 4 runs (40 atoms): from 28 s to 32 s (both of those: 45 k-points) on 4 vCPUs (AMD EPYC), summing to 2.0 min.", "r²SCAN relaxation in a fixed cell, 7 runs (cell with vacuum): from 32 s (80 atoms, 8 k-points, 5 steps) to 3.4 min (120 atoms, 40 k-points, 5 steps) on 16 vCPUs, summing to 10 min.", "r²SCAN single point with band energies, 2 runs (cell with vacuum): 96 s (120 atoms, 15 k-points, bands at 18 k-points) and 5.3 min (200 atoms, 9 k-points, bands at 17 k-points) on 16 vCPUs (AMD EPYC).", "r²SCAN single point with band energies, 2 runs (40 atoms, bands at 1 k-point): 21 s (16 k-points) and 29 s (45 k-points) on 4 vCPUs (AMD EPYC).", "HSE06 single point, 4 runs: from 33 s (40 atoms, 16 k-points) to 4.3 min (80 atoms, 15 k-points, cell with vacuum) on 16 vCPUs (AMD EPYC), summing to 8.9 min.", "Together these used 19 vCPU-hours.", "These runs were for 4 cuts of its faces together."]}}